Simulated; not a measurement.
{"fragment": "CuCl", "formula": "CuCl", "covered_by": "C2H5*, 9 in the cell, or 6.2 a nm²", "face": "θ-CuAl₂(001)", "about": "Part of a network of reactions for the thermal atomic layer deposition of CuAl2 on itself. The slab was cut from the crystal at rev-vdW-DF2's lattice (a = 6.044, c = 4.870 Å), and is 7.1 Å thick, with its lowest 55% of atoms held and Al outermost. In rev-vdW-DF2 it had the lowest surface energy of 29 endings of 9 low-index faces that aren't polar, each in its smallest cell, at chemical potentials midway between those of the film's equilibria with its two neighbouring solids. In rev-vdW-DF2's tests of this slab with Cl, CO and an adatom, a finer k-mesh than the energies' moved an energy of adsorption by up to 0.07 eV (5.8%), a wider cell (where the site was the same) by 0.02 eV (1.8%), and more held layers by 0.10 eV (8.0%), where the percentages are of those energies' mean size. The film is taken to be this form of the crystal, though it may grow in another, or be amorphous.", "method": "Plane-wave PAW DFT in our DFT code. rev-vdW-DF2 made the structures and vibrations, from starts that learned potentials proposed, and r²SCAN+rVV10, optB88-vdW and RPBE are single points on those structures. optB88-vdW is close kin to rev-vdW-DF2, so their agreement shows little. RPBE has no dispersion, so it binds large fragments too weakly, to the slab and to each other. A star marks what is adsorbed. Energies are electronic, with no zero-point energy unless they say so. PET-MAD ran with D3 dispersion. The slab is Al64Cu24, with its lowest 48 atoms held, in a cell of 1.46 nm² by 27.5 Å, with a dipole correction. Its k-mesh is 3×3 for structures and 3×3 for energies, which are extrapolated from a Gaussian smearing of 0.2 eV. Each energy had a search for lower electronic states. rev-vdW-DF2's also tested for a magnet, and the other methods have spin only where it found one. In a bond or a structure the slab's atoms are marked (s) and the layer's (l), and z is from the slab's highest atom under the layer alone. Atoms count as bonded within 1.22 times the sum of their covalent radii plus 0.1 Å, and hollows of different stacking aren't told apart. Wavenumbers are with the slab held still, so by the reduced mass the stretch of a bond to one of its atoms is too low, by up to about half where that atom is much the lighter. The layer is held still too, so the stretch of a heavy atom's bond to one of its light atoms can be several times too low. The layer's copies are spectators, and whatever the equation names is added to them. Every structure has that same count, which stay whole on the slab but are arranged anew, and its energy is taken against the layer alone, as its own search arranged it, which needn't be the lowest way. What is added can squeeze the spectators into the rest of a small cell, which can cost more than on a wide face at this coverage. Only a metal atom that is added, bare or in a complex, may bond to spectators, and not if one of its ligands is their like. Any other bond to one counts as another species, and so as another step. Whether such a layer would form, or last at a process's temperature, isn't tested here.", "the_layer_alone_in_rev-vdW-DF2": {"copies_by_their_bonds": {"C to 1 Al": 9}, "it_rebuilds_the_face": "It moves atoms of the slab by up to about 0.8 Å."}, "known_errors": ["Against 9 binding energies of H, O and small molecules on Ru, Rh and Ir, derived from measurements, the mean absolute error was 0.33 eV (29% of the mean size) in rev-vdW-DF2, 0.49 (43%) in r²SCAN+rVV10, 0.33 (29%) in optB88-vdW and 0.29 (25%) in RPBE. In rev-vdW-DF2, all of them were too strong. RPBE's error is mostly that of NH₃ and two alkanes, which it binds too weakly or not at all. In rev-vdW-DF2, 7 differences between them of over 0.2 eV (0.61 on average) were 25% off, and 100% had the right sign. So rev-vdW-DF2 missed our pass mark (0.2 eV and 25%, with differences under 50% off and 85% right in sign). Trends between faces are barely tested. No measured case had a halogen, a precursor or a large ligand, or was on Mo or a compound.", "In all 26 whole reactions that were checked against tabulated enthalpies (of metal halides, carbonyls and RuO₄), all four methods put the way from the gaseous precursor to the film too far uphill, by a mean 1.6 to 1.9 eV a molecule (47% to 57% of the mean size). Their spread doesn't show this error, and how it's shared among the steps is unknown.", "That check is of clean faces. Among spectators only two values were checked, water's binding among O on Ru and CO's barrier to burning among O on Rh (with 0.44 of a layer, against the measured 0.5), and the mean absolute error was 0.18 eV (20% of the mean size) in rev-vdW-DF2, 0.33 (37%) in r²SCAN+rVV10, 0.18 (21%) in optB88-vdW and 0.27 (30%) in RPBE. These are too few for a pass.", "A lower arrangement may exist. A fragment that is no step's reactant has seldom had such a start.", "Of 161 random states and tops on covered faces, a search twice as long from another seed found one lower by over 0.1 eV for 29 (18%), by 1.12 eV at most, and only a higher one for 25. It found one for 1 of the 2 that had none.", "In 14 random cases with no spin in the narrower cells, VASP's r²SCAN+rVV10 gave the saddles' heights over their two ends within 0.008 eV of this program's on average (1.0% of their mean size), and 0.04 eV at worst."], "search": "The learned potential PET-MAD relaxed 112 starts, and then 64 changes to the lowest. The starts brought the free molecule down onto the layer or into a hole in it, or took its poses from the clean face, so a lower form may lie behind a barrier. Some were set aside, as one of the slab's atoms left its site (4 starts); it broke up (3 starts); a spectator rose out of contact with the slab (3 starts). Another learned potential relaxed the lowest again. DFT relaxed 6 of the proposed structures.", "reaction": "CuCl(g) → CuCl*", "its_energy_eV": {"covered": {"rev-vdW-DF2": -2.57, "r²SCAN+rVV10": -3.01, "optB88-vdW": -2.5, "RPBE": -1.45, "range": "1.56 eV, 65% of their mean size (0.51 eV without RPBE)", "signs": "agree"}, "clean": {"rev-vdW-DF2": -3.32, "r²SCAN+rVV10": -3.65, "optB88-vdW": -3.34, "RPBE": -2.73}}, "rise_from_the_clean_face_eV": {"rev-vdW-DF2": 0.76, "r²SCAN+rVV10": 0.64, "optB88-vdW": 0.83, "RPBE": 1.27, "range": "0.63 eV, 72% of their mean size (0.19 eV without RPBE)", "signs": "agree"}, "in_rev-vdW-DF2": {"bonded": "Cu to 4 Al and 1 Cu; Cl to 1 Al; Cu to a spectator's C", "bonded_on_the_clean_face": "Cu to 4 Al and 1 Cu; Cl to 1 Al", "bonds_to_the_slab_Å": {"Cu1–Al(s)": [2.36, 2.67, 2.78, 2.79], "Cu1–Cu(s)": [2.44], "Cl2–Al(s)": [2.29]}, "own_bonds_Å": {"Cu1–Cl2": 2.35}, "bader_charge_e": -0.96, "bader_charges_e": {"Cu1": -0.23, "Cl2": -0.73}, "work_function_eV": {"the_layer_alone": 4.26, "with_it": 4.33}, "to_the_nearest_spectators_Å": ["Cu1–C(l) 2.02", "Cl2–H(l) 2.78", "Cl2–H(l) 2.81"], "structure_Å": "Cu1 0.00 0.00 0.76; Cl2 -0.96 1.80 1.93; Cu(s) -0.20 0.38 -1.64; Al(s) -2.34 -0.55 -0.63; Al(s) -1.13 2.32 -0.29; Al(s) 0.65 -1.88 -0.51; Al(s) 1.97 1.04 -0.70; C(l) 0.85 -1.29 2.07; H(l) -2.72 3.95 1.93; H(l) -2.91 -0.18 2.34"}, "doubts": ["Some of these results are doubtful; see the notes after them."], "notes_on_the_results": {"doubts": ["CuCl*, with the layer, moves an atom of the slab by about 0.83 Å, so it doesn't simply lie on the face as that was cut.", "In rev-vdW-DF2 2 of 7 starts of CuCl* on the clean face didn't stay as they were. The lowest of those became Cu* + Cl*, 0.13 eV below the given state, which may be short-lived."]}, "run_times": ["a search for a fragment's layers with the learned potential PET-MAD (200 atoms): 8,650 s on 16 vCPUs (AMD EPYC).", "anneals by molecular dynamics, and relaxations with a learned potential, and not DFT (151 atoms): 154 s on one shared H100.", "relaxations with a learned potential, and not DFT, 2 runs (151 to 153 atoms): 1 s each on one shared H100.", "rev-vdW-DF2 relaxation of a slab in our DFT code, 5 runs (151 atoms): 136 to 566 s each on 16 vCPUs (AMD EPYC).", "rev-vdW-DF2 single point on a slab in our DFT code, with a search for lower electronic states, 6 runs (151 to 153 atoms): 100 to 1,170 s each on 16 vCPUs (AMD EPYC, Intel Xeon).", "a search for a fragment's poses with the learned potential PET-MAD (90 atoms): 260 s on 16 vCPUs (AMD EPYC).", "a search for a fragment's poses among spectators with the learned potential PET-MAD (153 atoms): 2,545 s on 16 vCPUs (AMD EPYC).", "rev-vdW-DF2 relaxation of a slab in our DFT code, 6 runs (153 atoms): 159 to 470 s each on 32 vCPUs (AMD EPYC, Intel Xeon).", "r²SCAN+rVV10 single point on a slab in our DFT code, with a search for lower electronic states, 3 runs (151 to 153 atoms): 181 to 428 s each on 16 vCPUs (AMD EPYC, Intel Xeon).", "optB88-vdW single point on a slab in our DFT code, with a search for lower electronic states, 3 runs (151 to 153 atoms): 52 to 114 s each on 16 vCPUs (AMD EPYC, Intel Xeon).", "RPBE single point on a slab in our DFT code, with a search for lower electronic states, 3 runs (151 to 153 atoms): 51 to 60 s each on 16 vCPUs (AMD EPYC).", "rev-vdW-DF2 force constants of an adsorbate by finite differences in our DFT code (153 atoms): 467 s on 16 vCPUs (AMD EPYC).", "rev-vdW-DF2 relaxation with a molecule's height held in our DFT code, with the learned potential PET-MAD choosing the steps (153 atoms): 164 s on 32 vCPUs (AMD EPYC)."]}